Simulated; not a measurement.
{"formula": "ZnAlON", "space_group": "Pmc2_1", "property": "spin–orbit splittings at the band edges", "method": {"name": "r²SCAN with spin–orbit coupling", "program": "dft", "known_error": "In our tests on 11 semiconductors with no atom heavier than tellurium, r²SCAN's split-off energies were typically 5% under the measured ones (in Carrier and Wei, arXiv:cond-mat/0403409), while its gaps are usually too narrow, and its spin splittings have had only one test against measurement (Sakano et al., arXiv:1205.3005)."}, "notes": ["The bands, and so the gap, were made self-consistent with spin–orbit coupling, with no atom moved.", "The remaining notes are on the crystal's structure and ground state.", "The gap of an oxide of Zn, Cd, In or tetravalent Sn in r²SCAN is often half the real one."], "structure": {"cell": {"a": 3.161, "b": 5.446, "c": 5.157}, "sites": [["Zn", "2a", 0, 0.1806, 0], ["Al", "2b", 0.5, 0.3437, 0.4848], ["O", "2a", 0, 0.1888, 0.5871], ["N", "2b", 0.5, 0.347, 0.1282]], "relaxed_in": "r²SCAN", "starting_structure": "a calculated one from the Open Quantum Materials Database"}, "values": {"r²SCAN_gap_without_the_coupling_eV": 1.59, "r²SCAN_gap_with_the_coupling_eV": 1.59, "valence_top_at": "Γ", "conduction_bottom_at": "Γ", "valence_spin_splitting_meV": 0, "valence_spin_splitting_coefficient_α_eV_Å": 0.05, "conduction_spin_splitting_meV": 0, "conduction_spin_splitting_coefficient_α_eV_Å": "under 0.05"}, "ground_state": {"method": "r²SCAN", "program": "dft", "energy_above_hull_meV_per_atom": 59, "magnetic_order": "none"}, "notes_on_the_results": {"notes": ["Without the coupling, neither edge is a threefold level that lies clear of the other bands, so no split-off energy is given.", "Spins at the valence edge: the band's two branches lie within 1 meV of each other. Near Γ they part by 2αk, with a linear coefficient α of 0.05 eV Å along [1 0 0] and next to nothing across it. The spins keep mostly to one axis, along [0 1 0]. Their component along it makes up 100% of their squared length, with each direction of k weighted by its splitting squared. Rashba's pattern makes up 52% of the spins' squared length, with the same weights.", "Spins at the conduction edge: the band's two branches lie within 1 meV of each other. Near Γ they have no splitting that is linear in k, or one with a coefficient under 0.05 eV Å. The fit gives about 0.012, which is too small to be resolved here.", "The remaining notes are on the crystal's structure and ground state.", "The crystal lies 59 meV per atom above another structure of this formula, one from OQMD in space group Pmc2_1 too but with its atoms arranged differently."]}, "run_times": {"this_property": ["r²SCAN+SOC single point with band energies (8 atoms, 90 k-points, with a search for the band edges over many further k-points): 15 s on 16 vCPUs (AMD EPYC)."]}}